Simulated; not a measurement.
{"formula": "LiIrTl2H6", "space_group": "P-3m1", "property": "Bader charges", "method": {"name": "r²SCAN, with Bader's analysis of the density", "program": "our DFT code", "known_error": "In our tests on over 100 crystals, our DFT code's and VASP's mean charges of an element differed by 0.01 e in the median, and by about 0.3 e at most, in perchlorates, where our DFT code's match a calculation with all the electrons."}, "notes": ["A Bader charge is not an oxidation state: in a salt it's usually smaller, and in an alloy it also counts how the atoms share the space.", "Our own script averages the atoms' charges, and gives any maximum of the density on a bond between two like atoms of a non-metal or metalloid to those atoms.", "The values leave out spin–orbit coupling.", "The remaining notes are on the crystal's structure and ground state.", "The gap in r²SCAN is typically 20 to 30% too narrow, by our tests."], "values": {"mean_charges_e": {"Li": 0.88, "Ir": 0.02, "Tl": 0.59, "H": -0.35}, "mean_basin_volumes_Å3": {"Li": 3.5, "Ir": 19.0, "Tl": 30.7, "H": 8.3}}, "structure": {"cell": {"a": 5.557, "c": 5.008}, "sites": [["Li", "1a", 0, 0, 0], ["Ir", "1b", 0, 0, 0.5], ["Tl", "2d", "1/3", "2/3", 0.2466], ["H", "6i", 0.1421, 0.8579, 0.693]], "relaxed_in": "r²SCAN", "starting_structure": "a calculated one, made by putting other elements into a structure from the Materials Project or the Crystallography Open Database and relaxing it with the learned potential PET-OMat"}, "ground_state": {"method": "r²SCAN", "program": "our DFT code", "energy_above_hull_meV_per_atom": 8, "magnetic_order": "none"}, "run_times": {"this_property": ["Our DFT code, r²SCAN single point with Bader charges (10 atoms, 384 k-points): 11 s on 4 vCPUs (Intel Xeon)."]}}